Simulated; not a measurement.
{"formula": "C8H24N4P4", "space_group": "I4_1/a", "property": "band gap", "method": {"name": "HSE06, without phonons or spin–orbit coupling, but for the values that name the coupling", "program": "dft", "known_error": "In our tests on crystals of molecules or rare-gas atoms, HSE06's gap was 2 to 4.6 eV narrower than our G₀W₀'s and 3.8 narrower than one measured band gap, though 0.3 above one edge of absorption."}, "structure": {"origin_choice": 2, "cell": {"a": 15.345, "c": 6.392}, "sites": [["C", "16f", 0.0887, 0.0431, 0.2718], ["C", "16f", 0.1173, 0.1019, 0.8561], ["H", "16f", 0.0542, 0.0534, 0.4191], ["H", "16f", 0.0679, 0.4819, 0.7998], ["H", "16f", 0.0971, 0.3575, 0.5106], ["H", "16f", 0.0868, 0.0418, 0.8013], ["H", "16f", 0.1591, 0.437, 0.3725], ["H", "16f", 0.1585, 0.0404, 0.305], ["P", "16f", 0.0662, 0.1332, 0.0993], ["N", "16f", 0.0352, 0.3628, 0.0444]], "relaxed_in": "r²SCAN+rVV10", "starting_structure": "a measured one from the Crystallography Open Database"}, "values": {"band_gap_eV": 5.5, "gap_type": "direct", "valence_top_at": "Γ", "conduction_bottom_at": "Γ", "least_direct_gap_eV": 5.5, "band_gap_with_spin_orbit_eV": 5.5}, "ground_state": {"method": "r²SCAN+rVV10", "program": "dft", "energy_above_hull_meV_per_atom": 15, "band_gap_eV": 4.52, "magnetic_order": "none"}, "notes_on_the_results": {"notes": ["Spin–orbit coupling doesn't change the gap in r²SCAN on this structure, and so is taken not to change HSE06's."]}, "run_times": {"this_property": ["HSE06 single point with band energies (80 atoms, 3×3×3 k-mesh, bands at 4 k-points): 34 s on 32 vCPUs (AMD EPYC).", "r²SCAN single point, 2 runs (80 atoms): 7 s (24 k-points) and 10 s (48 k-points) on 16 vCPUs (AMD EPYC).", "r²SCAN single point with band energies, 2 runs (80 atoms, 24 k-points): 9 s (bands at 3 k-points) and 18 s (bands at 38 k-points) on 16 vCPUs (AMD EPYC).", "r²SCAN+SOC single point with band energies (80 atoms, 24 k-points, with a search for the band edges over many further k-points): 45 s on 16 vCPUs (AMD EPYC).", "Together these used 42 vCPU-minutes.", "Of these, the runs added for a study of the band edges with spin–orbit coupling (methods run: r²SCAN, r²SCAN+SOC) used 24 vCPU-minutes.", "A calculation may also rest on runs that weren't added for it."]}}